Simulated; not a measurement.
{"formula": "Cr2FeIr9", "space_group": "P4/mmm", "property": "plasma frequency and Fermi velocity", "method": {"name": "r²SCAN", "program": "The DFT code and BoltzTraP2 26.3.1", "known_error": "In our tests on 28 metals, its plasma frequencies missed the measured ones by 13% in the median and were mostly too high, most of all in the magnets Fe and FeSn, at 1.7 and 2.6 times the measured."}, "notes": ["BoltzTraP2 interpolated the bands from 14700 irreducible k-points. The sums over the Fermi surface are at 300 K, without spin–orbit coupling. The plasma frequency is Drude's, unscreened. All electrons are taken to have one mean free path λ, which isn't calculated. Correlations that make electrons heavier are left out.", "These are the figures of the magnetic order that is given, and can change much with that order.", "The remaining notes are on the crystal's structure and ground state.", "r²SCAN puts the magnetic metals Cr, Fe and Co too low in energy beside many of their compounds, so one that has been made can seem unstable, most of all where that element is among its competing phases.", "r²SCAN can give a metal moments that are too large, or that the real one lacks, and can choose the wrong order."], "caution": "The crystal's structure or ground state is in some doubt; see the notes after the results.", "values": {"plasma_frequency_eV": 5.2, "rms_fermi_velocity_1e5_m_per_s": 4.27, "resistivity_times_mean_free_path_1e-16_ohm_m2": 9.12, "lowest_plasma_frequency_eV": 4.38, "highest_plasma_frequency_eV": 5.56, "resistivity_times_mean_free_path_along_best_axis_1e-16_ohm_m2": 7.96, "resistivity_times_mean_free_path_along_worst_axis_1e-16_ohm_m2": 12.9, "spin_polarisation_of_current_percent": 7}, "structure": {"cell": {"a": 3.805, "c": 11.411}, "sites": [["Cr", "2g", 0, 0, 0.3311], ["Fe", "1a", 0, 0, 0], ["Ir", "1c", 0.5, 0.5, 0], ["Ir", "2e", 0, 0.5, 0.5], ["Ir", "2h", 0.5, 0.5, 0.3344], ["Ir", "4i", 0, 0.5, 0.1682]], "relaxed_in": "r²SCAN", "starting_structure": "a calculated one from the Alexandria database"}, "ground_state": {"method": "r²SCAN", "program": "dft", "energy_above_hull_meV_per_atom": 18, "magnetic_order": "ferromagnetic", "kind_of_order_is_decided_in_this_method": false}, "notes_on_the_results": {"notes": ["The plasma frequency is 5.56 eV in the ab plane and 4.38 along c, with a root mean square of 5.20.", "The resistivity times λ is 7.96 × 10⁻¹⁶ Ω m² in the ab plane and 12.9 along c, with a harmonic mean of 9.12.", "The mean plasma frequency is 3.79 eV for the majority spin and 3.55 eV for the minority spin, which add in squares. In these sums the two spins have 0.58 and 0.20 states per eV and atom, with root-mean-square velocities of 3.62 and 5.77 × 10⁵ m/s. With one relaxation time, the current's spin polarisation is 7%, in favour of the majority spin.", "The remaining notes are on the crystal's structure and ground state.", "The magnetic order is undecided, since the lowest states are too close to rank with confidence."]}, "run_times": {"this_property": ["r²SCAN single point with band energies, 73 runs (12 atoms, 648 k-points, spin-polarised): from 24 s (bands at 56 k-points) to 92 s (bands at 368 k-points) on 16 vCPUs, summing to 46 min.", "BoltzTraP2, band interpolation and Boltzmann transport, 5 runs (12 atoms): from 6 s (30 bands, 56 irreducible k-points) to 41 s (31 bands, 1,944 irreducible k-points) on 4 vCPUs (AMD EPYC), summing to 83 s.", "BoltzTraP2, band interpolation and Boltzmann transport, 2 runs (12 atoms, 31 bands): 3.6 min (5,325 irreducible k-points) and 27 min (14,700 irreducible k-points) on 32 vCPUs (AMD EPYC).", "Together these used 28 vCPU-hours."]}}